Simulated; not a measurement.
{"material": "amorphous Ca₀.₇Y₀.₃O₀.₈₄N₀.₂₁ on GaN", "family": "amorphous insulators on GaN and silicon carbide", "design": {"channel": "GaN", "host": "Ca", "guest": "Y", "share": 0.3, "nitrogen": 0.2}, "what": "one periodic stack of partly crystallised Ca₀.₇Y₀.₃O₀.₈₄N₀.₂₁ and GaN(0001), with two interfaces", "formula": "Ca39Ga120Y17H18N133O54", "method": "Quenched from the melt with the learned potential PET-MAD, and partly relaxed in r²SCAN with the channel's inner planes held. The barriers use this stack's line-up, HSE06 edges for the channel, and dielectric-dependent PBE0 edges for the vibrating glass. The channel is two mirrored halves, whose backs are capped with hydrogen and face each other across a gap.", "check_against_measurements": {"summary": "Barriers for holes were compared with 18 photoemission values from three groups, mostly of simple oxides on GaN. A change of insulator within one group's values was 0.63 eV off, against 1.03 eV for predicting no change, but among the metal oxides alone it was hardly better than predicting no change. Barriers for electrons failed the same check (1.6 eV off, no better than no change), and oxynitrides, the interface's own dipole and the other properties are unchecked.", "properties": {"barrier for holes": {"bar": "missed, with an error in a change of 0.63 eV, where 0.5 was allowed and predicting no change gives 1.03", "least_change_taken_as_resolved": "0.65 eV"}}, "failed": {"barrier for electrons": "an error in a change of 1.63 eV, against a bar of 0.50 and 1.60 for predicting no change"}}, "known_limit": "Against 12 measured cases on GaN and SiC, ten of this method's conduction edges were within about 0.8 eV, as often high as low. MgO's was about 3 eV too low, and that of an oxide of Al and Ti 1.5 eV too high. So a change in the barrier for electrons between insulators was no better than predicting none.", "caveats": ["By our own rule, a cell is partly crystallised if its cations' strongest Bragg peak is over half a perfect crystal's. Glassy ones have 0.15 to 0.4 of it, and some lie between.", "The hybrid's gaps of these glasses can miss those of real films by about 2 eV either way. Silica's is 9.9 eV against a measured 8.9 (Afanas'ev and Stesmans, 2000), and MgO's barriers on GaN are 2.3 eV for holes and 0.1 for electrons, against a measured 1.2 and 2.8 (Supardan and colleagues, 2019)."], "quench_ps": 13.8, "partly_crystallised": true, "strongest_bragg_peak_of_the_cations": 0.802, "barriers_ev": {"electrons": 0.576, "holes": -0.778}, "r2scan_gap_at_one_k_point_ev": 0.363, "largest_force_left_ev_angstrom": 0.074, "structure_from_learned_potential": {"lattice_angstrom": [[9.567, 5.524, 0.0], [-9.567, 5.524, 0.0], [0.0, 0.0, 50.927]], "sites_fractional": [["Ga", 0.9988, 0.5161, 0.5526], ["Ga", 0.1944, 0.8428, 0.5524], ["Ga", 0.0004, 0.99, 0.5524], ["Ga", 0.1699, 0.3376, 0.5451], ["Ga", 0.325, 0.648, 0.5548], ["Ga", 0.3336, 0.1881, 0.5528], ["Ga", 0.5194, 0.5082, 0.5509], ["Ga", 0.6668, 0.8447, 0.5516], ["Ga", 0.5051, 0.004, 0.5447], ["Ga", 0.662, 0.3201, 0.5522], ["Ga", 0.8373, 0.6715, 0.5522], ["Ga", 0.86, 0.1758, 0.5521], ["N", 0.1742, 0.6692, 0.539], ["N", 0.3438, 0.0195, 0.5389], ["N", 0.1608, 0.1646, 0.5383], ["N", 0.344, 0.4984, 0.538], ["N", 0.4911, 0.8277, 0.5393], ["N", 0.5052, 0.3353, 0.5382], ["N", 0.6753, 0.6817, 0.5384], ["N", 0.8403, 0.0021, 0.5388], ["N", 0.6814, 0.1642, 0.5386], ["N", 0.8251, 0.4963, 0.5393], ["N", 0.0155, 0.832, 0.5394], ["N", 0.0087, 0.3501, 0.5379], ["Ga", 0.1676, 0.6667, 0.5007], ["Ga", 0.3323, 0.0021, 0.4997], ["Ga", 0.1656, 0.1645, 0.4995], ["Ga", 0.3363, 0.5017, 0.4994], ["Ga", 0.4986, 0.8302, 0.4999], ["Ga", 0.5006, 0.3333, 0.5001], ["Ga", 0.6686, 0.669, 0.5002], ["Ga", 0.8344, 0.0001, 0.5004], ["Ga", 0.6703, 0.1685, 0.4995], ["Ga", 0.832, 0.4998, 0.5007], ["Ga", 0.0018, 0.8325, 0.5008], ["Ga", 0.9996, 0.3358, 0.4993], ["N", 0.0, 0.5, 0.4874], ["N", 0.1667, 0.8333, 0.4874], ["N", 0.0, 0.0, 0.4874], ["N", 0.1667, 0.3333, 0.4874], ["N", 0.3333, 0.6667, 0.4874], ["N", 0.3333, 0.1667, 0.4874], ["N", 0.5, 0.5, 0.4874], ["N", 0.6667, 0.8333, 0.4874], ["N", 0.5, 0.0, 0.4874], ["N", 0.6667, 0.3333, 0.4874], ["N", 0.8333, 0.6667, 0.4874], ["N", 0.8333, 0.1667, 0.4874], ["Ga", 0.0, 0.5, 0.4489], ["Ga", 0.1667, 0.8333, 0.4489], ["Ga", 0.0, 0.0, 0.4489], ["Ga", 0.1667, 0.3333, 0.4489], ["Ga", 0.3333, 0.6667, 0.4489], ["Ga", 0.3333, 0.1667, 0.4489], ["Ga", 0.5, 0.5, 0.4489], ["Ga", 0.6667, 0.8333, 0.4489], ["Ga", 0.5, 0.0, 0.4489], ["Ga", 0.6667, 0.3333, 0.4489], ["Ga", 0.8333, 0.6667, 0.4489], ["Ga", 0.8333, 0.1667, 0.4489], ["N", 0.1667, 0.6667, 0.4364], ["N", 0.3333, 1.0, 0.4364], ["N", 0.1667, 0.1667, 0.4364], ["N", 0.3333, 0.5, 0.4364], ["N", 0.5, 0.8333, 0.4364], ["N", 0.5, 0.3333, 0.4364], ["N", 0.6667, 0.6667, 0.4364], ["N", 0.8333, 1.0, 0.4364], ["N", 0.6667, 0.1667, 0.4364], ["N", 0.8333, 0.5, 0.4364], ["N", 0.0, 0.8333, 0.4364], ["N", 1.0, 0.3333, 0.4364], ["Ga", 0.1667, 0.6667, 0.3979], ["Ga", 0.3333, 1.0, 0.3979], ["Ga", 0.1667, 0.1667, 0.3979], ["Ga", 0.3333, 0.5, 0.3979], ["Ga", 0.5, 0.8333, 0.3979], ["Ga", 0.5, 0.3333, 0.3979], ["Ga", 0.6667, 0.6667, 0.3979], ["Ga", 0.8333, 1.0, 0.3979], ["Ga", 0.6667, 0.1667, 0.3979], ["Ga", 0.8333, 0.5, 0.3979], ["Ga", 0.0, 0.8333, 0.3979], ["Ga", 1.0, 0.3333, 0.3979], ["N", 0.0, 0.5, 0.3854], ["N", 0.1667, 0.8333, 0.3854], ["N", 0.0, 0.0, 0.3854], ["N", 0.1667, 0.3333, 0.3854], ["N", 0.3333, 0.6667, 0.3854], ["N", 0.3333, 0.1667, 0.3854], ["N", 0.5, 0.5, 0.3854], ["N", 0.6667, 0.8333, 0.3854], ["N", 0.5, 0.0, 0.3854], ["N", 0.6667, 0.3333, 0.3854], ["N", 0.8333, 0.6667, 0.3854], ["N", 0.8333, 0.1667, 0.3854], ["Ga", 0.0, 0.5, 0.3469], ["Ga", 0.1667, 0.8333, 0.3469], ["Ga", 0.0, 0.0, 0.3469], ["Ga", 0.1667, 0.3333, 0.3469], ["Ga", 0.3333, 0.6667, 0.3469], ["Ga", 0.3333, 0.1667, 0.3469], ["Ga", 0.5, 0.5, 0.3469], ["Ga", 0.6667, 0.8333, 0.3469], ["Ga", 0.5, 0.0, 0.3469], ["Ga", 0.6667, 0.3333, 0.3469], ["Ga", 0.8333, 0.6667, 0.3469], ["Ga", 0.8333, 0.1667, 0.3469], ["N", 0.1667, 0.6667, 0.3344], ["N", 0.3333, 1.0, 0.3344], ["N", 0.1667, 0.1667, 0.3344], ["N", 0.3333, 0.5, 0.3344], ["N", 0.5, 0.8333, 0.3344], ["N", 0.5, 0.3333, 0.3344], ["N", 0.6667, 0.6667, 0.3344], ["N", 0.8333, 1.0, 0.3344], ["N", 0.6667, 0.1667, 0.3344], ["N", 0.8333, 0.5, 0.3344], ["N", 0.0, 0.8333, 0.3344], ["N", 1.0, 0.3333, 0.3344], ["H", 0.3333, 1.0, 0.3143], ["H", 0.1667, 0.1667, 0.3143], ["H", 0.3333, 0.5, 0.3143], ["H", 0.5, 0.8333, 0.3143], ["H", 0.6667, 0.6667, 0.3143], ["H", 0.6667, 0.1667, 0.3143], ["H", 0.8333, 0.5, 0.3143], ["H", 0.0, 0.8333, 0.3143], ["H", 1.0, 0.3333, 0.3143], ["Ga", 0.9939, 0.4885, 0.9991], ["Ga", 0.1709, 0.8355, 0.0072], ["Ga", 0.9924, 0.0037, 0.9984], ["Ga", 0.1803, 0.3353, 0.9995], ["Ga", 0.3292, 0.6718, 0.998], ["Ga", 0.3336, 0.1638, 0.999], ["Ga", 0.5117, 0.5292, 0.9989], ["Ga", 0.6549, 0.8109, 0.9982], ["Ga", 0.5143, 0.0011, 0.999], ["Ga", 0.6614, 0.3423, 0.9987], ["Ga", 0.8472, 0.6686, 0.9981], ["Ga", 0.8337, 0.168, 0.0077], ["N", 0.1583, 0.6607, 0.0128], ["N", 0.3441, 0.0006, 0.0125], ["N", 0.1652, 0.1618, 0.0121], ["N", 0.3358, 0.5096, 0.0123], ["N", 0.4991, 0.8312, 0.0123], ["N", 0.4937, 0.341, 0.011], ["N", 0.6864, 0.6695, 0.0146], ["N", 0.821, 0.9919, 0.012], ["N", 0.6684, 0.1761, 0.0126], ["N", 0.834, 0.498, 0.0122], ["N", 0.0052, 0.8422, 0.0119], ["N", 0.008, 0.33, 0.0132], ["Ga", 0.1662, 0.6639, 0.0515], ["Ga", 0.3366, 0.0022, 0.0516], ["Ga", 0.1665, 0.166, 0.0505], ["Ga", 0.3344, 0.5017, 0.0506], ["Ga", 0.4999, 0.8326, 0.0505], ["Ga", 0.4992, 0.3355, 0.05], ["Ga", 0.6687, 0.6664, 0.0515], ["Ga", 0.8313, 0.996, 0.0513], ["Ga", 0.6648, 0.1682, 0.0516], ["Ga", 0.833, 0.5001, 0.0505], ["Ga", 0.9977, 0.8336, 0.0512], ["Ga", 0.0034, 0.3352, 0.0518], ["N", 0.0, 0.5, 0.0636], ["N", 0.1667, 0.8333, 0.0636], ["N", 0.0, 0.0, 0.0636], ["N", 0.1667, 0.3333, 0.0636], ["N", 0.3333, 0.6667, 0.0636], ["N", 0.3333, 0.1667, 0.0636], ["N", 0.5, 0.5, 0.0636], ["N", 0.6667, 0.8333, 0.0636], ["N", 0.5, 0.0, 0.0636], ["N", 0.6667, 0.3333, 0.0636], ["N", 0.8333, 0.6667, 0.0636], ["N", 0.8333, 0.1667, 0.0636], ["Ga", 0.0, 0.5, 0.102], ["Ga", 0.1667, 0.8333, 0.102], ["Ga", 0.0, 0.0, 0.102], ["Ga", 0.1667, 0.3333, 0.102], ["Ga", 0.3333, 0.6667, 0.102], ["Ga", 0.3333, 0.1667, 0.102], ["Ga", 0.5, 0.5, 0.102], ["Ga", 0.6667, 0.8333, 0.102], ["Ga", 0.5, 0.0, 0.102], ["Ga", 0.6667, 0.3333, 0.102], ["Ga", 0.8333, 0.6667, 0.102], ["Ga", 0.8333, 0.1667, 0.102], ["N", 0.1667, 0.6667, 0.1146], ["N", 0.3333, 1.0, 0.1146], ["N", 0.1667, 0.1667, 0.1146], ["N", 0.3333, 0.5, 0.1146], ["N", 0.5, 0.8333, 0.1146], ["N", 0.5, 0.3333, 0.1146], ["N", 0.6667, 0.6667, 0.1146], ["N", 0.8333, 1.0, 0.1146], ["N", 0.6667, 0.1667, 0.1146], ["N", 0.8333, 0.5, 0.1146], ["N", 0.0, 0.8333, 0.1146], ["N", 1.0, 0.3333, 0.1146], ["Ga", 0.1667, 0.6667, 0.153], ["Ga", 0.3333, 1.0, 0.153], ["Ga", 0.1667, 0.1667, 0.153], ["Ga", 0.3333, 0.5, 0.153], ["Ga", 0.5, 0.8333, 0.153], ["Ga", 0.5, 0.3333, 0.153], ["Ga", 0.6667, 0.6667, 0.153], ["Ga", 0.8333, 1.0, 0.153], ["Ga", 0.6667, 0.1667, 0.153], ["Ga", 0.8333, 0.5, 0.153], ["Ga", 0.0, 0.8333, 0.153], ["Ga", 1.0, 0.3333, 0.153], ["N", 0.0, 0.5, 0.1656], ["N", 0.1667, 0.8333, 0.1656], ["N", 0.0, 0.0, 0.1656], ["N", 0.1667, 0.3333, 0.1656], ["N", 0.3333, 0.6667, 0.1656], ["N", 0.3333, 0.1667, 0.1656], ["N", 0.5, 0.5, 0.1656], ["N", 0.6667, 0.8333, 0.1656], ["N", 0.5, 0.0, 0.1656], ["N", 0.6667, 0.3333, 0.1656], ["N", 0.8333, 0.6667, 0.1656], ["N", 0.8333, 0.1667, 0.1656], ["Ga", 0.0, 0.5, 0.204], ["Ga", 0.1667, 0.8333, 0.204], ["Ga", 0.0, 0.0, 0.204], ["Ga", 0.1667, 0.3333, 0.204], ["Ga", 0.3333, 0.6667, 0.204], ["Ga", 0.3333, 0.1667, 0.204], ["Ga", 0.5, 0.5, 0.204], ["Ga", 0.6667, 0.8333, 0.204], ["Ga", 0.5, 0.0, 0.204], ["Ga", 0.6667, 0.3333, 0.204], ["Ga", 0.8333, 0.6667, 0.204], ["Ga", 0.8333, 0.1667, 0.204], ["N", 0.1667, 0.6667, 0.2166], ["N", 0.3333, 1.0, 0.2166], ["N", 0.1667, 0.1667, 0.2166], ["N", 0.3333, 0.5, 0.2166], ["N", 0.5, 0.8333, 0.2166], ["N", 0.5, 0.3333, 0.2166], ["N", 0.6667, 0.6667, 0.2166], ["N", 0.8333, 1.0, 0.2166], ["N", 0.6667, 0.1667, 0.2166], ["N", 0.8333, 0.5, 0.2166], ["N", 0.0, 0.8333, 0.2166], ["N", 1.0, 0.3333, 0.2166], ["H", 0.3333, 1.0, 0.2366], ["H", 0.1667, 0.1667, 0.2366], ["H", 0.3333, 0.5, 0.2366], ["H", 0.5, 0.8333, 0.2366], ["H", 0.6667, 0.6667, 0.2366], ["H", 0.6667, 0.1667, 0.2366], ["H", 0.8333, 0.5, 0.2366], ["H", 0.0, 0.8333, 0.2366], ["H", 1.0, 0.3333, 0.2366], ["Ca", 0.5225, 0.6785, 0.7162], ["N", 0.8547, 0.3398, 0.6402], ["O", 0.1936, 0.1538, 0.8648], ["Y", 0.0004, 0.9216, 0.6654], ["Ca", 0.3078, 0.5615, 0.6658], ["O", 0.8685, 0.3374, 0.8026], ["O", 0.6248, 0.5778, 0.7386], ["Y", 0.7181, 0.2057, 0.8327], ["O", 0.6995, 0.5745, 0.9124], ["Y", 0.5918, 0.0119, 0.8857], ["Y", 0.8341, 0.4746, 0.9385], ["Ca", 0.0523, 0.797, 0.605], ["N", 0.6076, 0.0296, 0.8037], ["N", 0.1924, 0.0262, 0.6408], ["Ca", 0.4, 0.1088, 0.6082], ["O", 0.1656, 0.4625, 0.8622], ["Ca", 0.5385, 0.3668, 0.7184], ["O", 0.0557, 0.2484, 0.9123], ["Ca", 0.3205, 0.9419, 0.6654], ["O", 0.5767, 0.0172, 0.9641], ["O", 0.9873, 0.5486, 0.5879], ["O", 0.4854, 0.6704, 0.8015], ["Y", 0.9409, 0.3481, 0.8874], ["Ca", 0.21, 0.3605, 0.7182], ["O", 0.1594, 0.3904, 0.8011], ["Ca", 0.4985, 0.4745, 0.9389], ["O", 0.6473, 0.8908, 0.587], ["Y", 0.8795, 0.3829, 0.7193], ["N", 0.7343, 0.2582, 0.915], ["O", 0.278, 0.8763, 0.5874], ["Ca", 0.4519, 0.1679, 0.7703], ["O", 0.8588, 0.4185, 0.8563], ["Ca", 0.3541, 0.485, 0.825], ["O", 0.4201, 0.4759, 0.6892], ["Y", 0.0481, 0.4809, 0.8246], ["Ca", 0.2731, 0.0419, 0.8913], ["O", 0.4397, 0.8165, 0.6921], ["Y", 0.4, 0.4614, 0.61], ["O", 0.3149, 0.5784, 0.7425], ["Ca", 0.9556, 0.5751, 0.6663], ["O", 0.5389, 0.171, 0.8614], ["O", 0.6287, 0.2534, 0.5869], ["O", 0.7495, 0.1368, 0.6892], ["Ca", 0.8427, 0.8065, 0.9364], ["O", 0.7527, 0.4507, 0.691], ["O", 0.0877, 0.1348, 0.6919], ["Ca", 0.3992, 0.8121, 0.7841], ["O", 0.5673, 0.5148, 0.5856], ["O", 0.442, 0.1487, 0.6897], ["N", 0.5283, 0.0029, 0.637], ["Ca", 0.7784, 0.8171, 0.6098], ["O", 0.0812, 0.9367, 0.9184], ["Ca", 0.064, 0.4267, 0.6067], ["O", 0.9372, 0.2126, 0.5861], ["O", 0.2227, 0.3392, 0.9645], ["Ca", 0.6348, 0.8519, 0.8267], ["O", 0.2863, 0.6989, 0.9635], ["Ca", 0.4548, 0.5033, 0.7685], ["Ca", 0.1115, 0.4891, 0.7666], ["Ca", 0.1581, 0.7884, 0.9363], ["O", 0.996, 0.5868, 0.7406], ["O", 0.1556, 0.6639, 0.7988], ["Y", 0.648, 0.2564, 0.6623], ["O", 0.8109, 0.1349, 0.8645], ["Ca", 0.1641, 0.4795, 0.9415], ["Y", 0.6475, 0.9241, 0.6659], ["Ca", 0.9424, 0.0279, 0.8734], ["O", 0.3102, 0.2349, 0.5878], ["O", 0.501, 0.8041, 0.866], ["N", 0.3265, 0.2645, 0.7446], ["O", 0.9554, 0.0184, 0.963], ["Ca", 0.52, 0.0389, 0.7181], ["O", 0.8388, 0.6829, 0.5877], ["Ca", 0.6623, 0.3957, 0.8805], ["Y", 0.5999, 0.6796, 0.8832], ["Ca", 0.2089, 0.0389, 0.7236], ["O", 0.6538, 0.2426, 0.7422], ["O", 0.6964, 0.9123, 0.9167], ["O", 0.5413, 0.3705, 0.6417], ["Y", 0.2725, 0.3602, 0.8871], ["Y", 0.9687, 0.2562, 0.6646], ["Ca", 0.213, 0.7064, 0.7167], ["O", 0.6361, 0.3523, 0.9628], ["Ca", 0.6448, 0.5851, 0.6643], ["O", 0.3179, 0.1112, 0.9642], ["O", 0.4741, 0.4533, 0.863], ["Ca", 0.7368, 0.1394, 0.6086], ["N", 0.3954, 0.9311, 0.9133], ["O", 0.9604, 0.4241, 0.9652], ["O", 0.7717, 0.8254, 0.8595], ["Ca", 0.8495, 0.7064, 0.7265], ["N", 0.5661, 0.6748, 0.9689], ["Ca", 0.2857, 0.6775, 0.8847], ["O", 0.8697, 0.7108, 0.6441], ["O", 0.5216, 0.6921, 0.6383], ["Ca", 0.3146, 0.2442, 0.6653], ["Ca", 0.097, 0.1396, 0.6116], ["O", 0.7445, 0.8196, 0.6946], ["O", 0.9927, 0.958, 0.5878], ["Ca", 0.1681, 0.206, 0.7792], ["Ca", 0.9081, 0.0381, 0.7218], ["O", 0.1951, 0.3546, 0.6383], ["Y", 0.4876, 0.7898, 0.9399], ["N", 0.3909, 0.5835, 0.9124], ["N", 0.3105, 0.5877, 0.5909], ["N", 0.0741, 0.459, 0.6896], ["Ca", 0.745, 0.4718, 0.6061], ["O", 0.362, 0.252, 0.915], ["O", 0.9035, 0.6786, 0.963], ["N", 0.9981, 0.9239, 0.7475], ["O", 0.863, 0.0155, 0.6441], ["N", 0.3261, 0.928, 0.7498], ["Ca", 0.392, 0.2309, 0.8408], ["Ca", 0.0954, 0.7915, 0.7693], ["Y", 0.5099, 0.1435, 0.9397], ["Y", 0.4474, 0.8093, 0.6074], ["O", 0.1038, 0.809, 0.6878], ["O", 0.048, 0.5631, 0.914], ["Ca", 0.8209, 0.1202, 0.9394], ["Ca", 0.7725, 0.1793, 0.7718], ["O", 0.3834, 0.3021, 0.8019], ["Y", 0.1617, 0.1432, 0.9411], ["O", 0.9693, 0.2664, 0.7431]]}, "structure_after_r2scan": {"lattice_angstrom": [[9.567, 5.524, 0.0], [-9.567, 5.524, 0.0], [0.0, 0.0, 50.927]], "sites_fractional": [["Ga", 0.9951, 0.5139, 0.5525], ["Ga", 0.1888, 0.8408, 0.5523], ["Ga", 0.9947, 0.9885, 0.5522], ["Ga", 0.1674, 0.3369, 0.5463], ["Ga", 0.3192, 0.6453, 0.5546], ["Ga", 0.3291, 0.1858, 0.5528], ["Ga", 0.5142, 0.507, 0.5512], ["Ga", 0.6612, 0.8427, 0.5516], ["Ga", 0.5013, 0.0031, 0.5454], ["Ga", 0.6577, 0.3187, 0.5521], ["Ga", 0.8331, 0.669, 0.5521], ["Ga", 0.8541, 0.1741, 0.5521], ["N", 0.1697, 0.668, 0.5387], ["N", 0.3398, 0.0178, 0.5388], ["N", 0.1566, 0.1634, 0.5382], ["N", 0.3407, 0.4971, 0.5378], ["N", 0.4869, 0.8268, 0.539], ["N", 0.5011, 0.3346, 0.5382], ["N", 0.6713, 0.6801, 0.5384], ["N", 0.8348, 0.0007, 0.5386], ["N", 0.6774, 0.1634, 0.5384], ["N", 0.8213, 0.4945, 0.5389], ["N", 0.0111, 0.8307, 0.5392], ["N", 0.0056, 0.3481, 0.5381], ["Ga", 0.1672, 0.6667, 0.5007], ["Ga", 0.3321, 0.0022, 0.4999], ["Ga", 0.1651, 0.1649, 0.4998], ["Ga", 0.3357, 0.5011, 0.4997], ["Ga", 0.4978, 0.8303, 0.5001], ["Ga", 0.5002, 0.3334, 0.5003], ["Ga", 0.6679, 0.6687, 0.5004], ["Ga", 0.8337, 0.9999, 0.5005], ["Ga", 0.6699, 0.1681, 0.4997], ["Ga", 0.8315, 0.4994, 0.5008], ["Ga", 0.0015, 0.8323, 0.5009], ["Ga", 0.9998, 0.3359, 0.4997], ["N", 0.0, 0.5, 0.4874], ["N", 0.1667, 0.8333, 0.4874], ["N", 0.0, 0.0, 0.4874], ["N", 0.1667, 0.3333, 0.4874], ["N", 0.3333, 0.6667, 0.4874], ["N", 0.3333, 0.1667, 0.4874], ["N", 0.5, 0.5, 0.4874], ["N", 0.6667, 0.8333, 0.4874], ["N", 0.5, 0.0, 0.4874], ["N", 0.6667, 0.3333, 0.4874], ["N", 0.8333, 0.6667, 0.4874], ["N", 0.8333, 0.1667, 0.4874], ["Ga", 0.0, 0.5, 0.4489], ["Ga", 0.1667, 0.8333, 0.4489], ["Ga", 0.0, 0.0, 0.4489], ["Ga", 0.1667, 0.3333, 0.4489], ["Ga", 0.3333, 0.6667, 0.4489], ["Ga", 0.3333, 0.1667, 0.4489], ["Ga", 0.5, 0.5, 0.4489], ["Ga", 0.6667, 0.8333, 0.4489], ["Ga", 0.5, 0.0, 0.4489], ["Ga", 0.6667, 0.3333, 0.4489], ["Ga", 0.8333, 0.6667, 0.4489], ["Ga", 0.8333, 0.1667, 0.4489], ["N", 0.1667, 0.6667, 0.4364], ["N", 0.3333, 1.0, 0.4364], ["N", 0.1667, 0.1667, 0.4364], ["N", 0.3333, 0.5, 0.4364], ["N", 0.5, 0.8333, 0.4364], ["N", 0.5, 0.3333, 0.4364], ["N", 0.6667, 0.6667, 0.4364], ["N", 0.8333, 1.0, 0.4364], ["N", 0.6667, 0.1667, 0.4364], ["N", 0.8333, 0.5, 0.4364], ["N", 0.0, 0.8333, 0.4364], ["N", 1.0, 0.3333, 0.4364], ["Ga", 0.1667, 0.6667, 0.3979], ["Ga", 0.3333, 1.0, 0.3979], ["Ga", 0.1667, 0.1667, 0.3979], ["Ga", 0.3333, 0.5, 0.3979], ["Ga", 0.5, 0.8333, 0.3979], ["Ga", 0.5, 0.3333, 0.3979], ["Ga", 0.6667, 0.6667, 0.3979], ["Ga", 0.8333, 1.0, 0.3979], ["Ga", 0.6667, 0.1667, 0.3979], ["Ga", 0.8333, 0.5, 0.3979], ["Ga", 0.0, 0.8333, 0.3979], ["Ga", 1.0, 0.3333, 0.3979], ["N", 0.0, 0.5, 0.3854], ["N", 0.1667, 0.8333, 0.3854], ["N", 0.0, 0.0, 0.3854], ["N", 0.1667, 0.3333, 0.3854], ["N", 0.3333, 0.6667, 0.3854], ["N", 0.3333, 0.1667, 0.3854], ["N", 0.5, 0.5, 0.3854], ["N", 0.6667, 0.8333, 0.3854], ["N", 0.5, 0.0, 0.3854], ["N", 0.6667, 0.3333, 0.3854], ["N", 0.8333, 0.6667, 0.3854], ["N", 0.8333, 0.1667, 0.3854], ["Ga", 0.0, 0.5, 0.3469], ["Ga", 0.1667, 0.8333, 0.3469], ["Ga", 0.0, 0.0, 0.3469], ["Ga", 0.1667, 0.3333, 0.3469], ["Ga", 0.3333, 0.6667, 0.3469], ["Ga", 0.3333, 0.1667, 0.3469], ["Ga", 0.5, 0.5, 0.3469], ["Ga", 0.6667, 0.8333, 0.3469], ["Ga", 0.5, 0.0, 0.3469], ["Ga", 0.6667, 0.3333, 0.3469], ["Ga", 0.8333, 0.6667, 0.3469], ["Ga", 0.8333, 0.1667, 0.3469], ["N", 0.1667, 0.6667, 0.3344], ["N", 0.3333, 1.0, 0.3344], ["N", 0.1667, 0.1667, 0.3344], ["N", 0.3333, 0.5, 0.3344], ["N", 0.5, 0.8333, 0.3344], ["N", 0.5, 0.3333, 0.3344], ["N", 0.6667, 0.6667, 0.3344], ["N", 0.8333, 1.0, 0.3344], ["N", 0.6667, 0.1667, 0.3344], ["N", 0.8333, 0.5, 0.3344], ["N", 0.0, 0.8333, 0.3344], ["N", 1.0, 0.3333, 0.3344], ["H", 0.3333, 1.0, 0.3143], ["H", 0.1667, 0.1667, 0.3143], ["H", 0.3333, 0.5, 0.3143], ["H", 0.5, 0.8333, 0.3143], ["H", 0.6667, 0.6667, 0.3143], ["H", 0.6667, 0.1667, 0.3143], ["H", 0.8333, 0.5, 0.3143], ["H", 0.0, 0.8333, 0.3143], ["H", 1.0, 0.3333, 0.3143], ["Ga", 0.9904, 0.4849, 0.9989], ["Ga", 0.1688, 0.8336, 0.0064], ["Ga", 0.9891, 0.9999, 0.9982], ["Ga", 0.1783, 0.3318, 0.9993], ["Ga", 0.3252, 0.6676, 0.9978], ["Ga", 0.3301, 0.1596, 0.9987], ["Ga", 0.5088, 0.526, 0.9986], ["Ga", 0.6512, 0.807, 0.9977], ["Ga", 0.5117, 0.9976, 0.9988], ["Ga", 0.6581, 0.3383, 0.9984], ["Ga", 0.844, 0.6652, 0.9978], ["Ga", 0.8323, 0.1669, 0.0068], ["N", 0.1553, 0.6586, 0.0127], ["N", 0.3423, 0.9979, 0.0126], ["N", 0.1624, 0.1584, 0.0121], ["N", 0.3333, 0.5064, 0.0123], ["N", 0.4961, 0.8275, 0.0123], ["N", 0.4908, 0.3379, 0.0109], ["N", 0.6834, 0.6668, 0.0144], ["N", 0.8187, 0.9902, 0.0118], ["N", 0.6663, 0.1731, 0.0125], ["N", 0.8308, 0.495, 0.0121], ["N", 0.0024, 0.8388, 0.0118], ["N", 0.0069, 0.3281, 0.0132], ["Ga", 0.1657, 0.6637, 0.0512], ["Ga", 0.3364, 0.0017, 0.0513], ["Ga", 0.1662, 0.1657, 0.0503], ["Ga", 0.334, 0.5013, 0.0504], ["Ga", 0.4995, 0.8322, 0.0503], ["Ga", 0.4985, 0.3352, 0.0497], ["Ga", 0.6687, 0.6663, 0.0514], ["Ga", 0.8308, 0.996, 0.0509], ["Ga", 0.6647, 0.1681, 0.0513], ["Ga", 0.8325, 0.4998, 0.0503], ["Ga", 0.9976, 0.8335, 0.0509], ["Ga", 0.0032, 0.3347, 0.0516], ["N", 0.0, 0.5, 0.0636], ["N", 0.1667, 0.8333, 0.0636], ["N", 0.0, 0.0, 0.0636], ["N", 0.1667, 0.3333, 0.0636], ["N", 0.3333, 0.6667, 0.0636], ["N", 0.3333, 0.1667, 0.0636], ["N", 0.5, 0.5, 0.0636], ["N", 0.6667, 0.8333, 0.0636], ["N", 0.5, 0.0, 0.0636], ["N", 0.6667, 0.3333, 0.0636], ["N", 0.8333, 0.6667, 0.0636], ["N", 0.8333, 0.1667, 0.0636], ["Ga", 0.0, 0.5, 0.102], ["Ga", 0.1667, 0.8333, 0.102], ["Ga", 0.0, 0.0, 0.102], ["Ga", 0.1667, 0.3333, 0.102], ["Ga", 0.3333, 0.6667, 0.102], ["Ga", 0.3333, 0.1667, 0.102], ["Ga", 0.5, 0.5, 0.102], ["Ga", 0.6667, 0.8333, 0.102], ["Ga", 0.5, 0.0, 0.102], ["Ga", 0.6667, 0.3333, 0.102], ["Ga", 0.8333, 0.6667, 0.102], ["Ga", 0.8333, 0.1667, 0.102], ["N", 0.1667, 0.6667, 0.1146], ["N", 0.3333, 1.0, 0.1146], ["N", 0.1667, 0.1667, 0.1146], ["N", 0.3333, 0.5, 0.1146], ["N", 0.5, 0.8333, 0.1146], ["N", 0.5, 0.3333, 0.1146], ["N", 0.6667, 0.6667, 0.1146], ["N", 0.8333, 1.0, 0.1146], ["N", 0.6667, 0.1667, 0.1146], ["N", 0.8333, 0.5, 0.1146], ["N", 0.0, 0.8333, 0.1146], ["N", 1.0, 0.3333, 0.1146], ["Ga", 0.1667, 0.6667, 0.153], ["Ga", 0.3333, 1.0, 0.153], ["Ga", 0.1667, 0.1667, 0.153], ["Ga", 0.3333, 0.5, 0.153], ["Ga", 0.5, 0.8333, 0.153], ["Ga", 0.5, 0.3333, 0.153], ["Ga", 0.6667, 0.6667, 0.153], ["Ga", 0.8333, 1.0, 0.153], ["Ga", 0.6667, 0.1667, 0.153], ["Ga", 0.8333, 0.5, 0.153], ["Ga", 0.0, 0.8333, 0.153], ["Ga", 1.0, 0.3333, 0.153], ["N", 0.0, 0.5, 0.1656], ["N", 0.1667, 0.8333, 0.1656], ["N", 0.0, 0.0, 0.1656], ["N", 0.1667, 0.3333, 0.1656], ["N", 0.3333, 0.6667, 0.1656], ["N", 0.3333, 0.1667, 0.1656], ["N", 0.5, 0.5, 0.1656], ["N", 0.6667, 0.8333, 0.1656], ["N", 0.5, 0.0, 0.1656], ["N", 0.6667, 0.3333, 0.1656], ["N", 0.8333, 0.6667, 0.1656], ["N", 0.8333, 0.1667, 0.1656], ["Ga", 0.0, 0.5, 0.204], ["Ga", 0.1667, 0.8333, 0.204], ["Ga", 0.0, 0.0, 0.204], ["Ga", 0.1667, 0.3333, 0.204], ["Ga", 0.3333, 0.6667, 0.204], ["Ga", 0.3333, 0.1667, 0.204], ["Ga", 0.5, 0.5, 0.204], ["Ga", 0.6667, 0.8333, 0.204], ["Ga", 0.5, 0.0, 0.204], ["Ga", 0.6667, 0.3333, 0.204], ["Ga", 0.8333, 0.6667, 0.204], ["Ga", 0.8333, 0.1667, 0.204], ["N", 0.1667, 0.6667, 0.2166], ["N", 0.3333, 1.0, 0.2166], ["N", 0.1667, 0.1667, 0.2166], ["N", 0.3333, 0.5, 0.2166], ["N", 0.5, 0.8333, 0.2166], ["N", 0.5, 0.3333, 0.2166], ["N", 0.6667, 0.6667, 0.2166], ["N", 0.8333, 1.0, 0.2166], ["N", 0.6667, 0.1667, 0.2166], ["N", 0.8333, 0.5, 0.2166], ["N", 0.0, 0.8333, 0.2166], ["N", 1.0, 0.3333, 0.2166], ["H", 0.3333, 1.0, 0.2366], ["H", 0.1667, 0.1667, 0.2366], ["H", 0.3333, 0.5, 0.2366], ["H", 0.5, 0.8333, 0.2366], ["H", 0.6667, 0.6667, 0.2366], ["H", 0.6667, 0.1667, 0.2366], ["H", 0.8333, 0.5, 0.2366], ["H", 0.0, 0.8333, 0.2366], ["H", 1.0, 0.3333, 0.2366], ["Ca", 0.4969, 0.6653, 0.716], ["N", 0.834, 0.3319, 0.6397], ["O", 0.184, 0.145, 0.865], ["Y", 0.9787, 0.9093, 0.6654], ["Ca", 0.2859, 0.5508, 0.666], ["O", 0.8456, 0.3244, 0.8027], ["O", 0.5985, 0.5651, 0.7379], ["Y", 0.7004, 0.1889, 0.8329], ["O", 0.6909, 0.564, 0.9125], ["Y", 0.5809, 0.9982, 0.8855], ["Y", 0.826, 0.4654, 0.9382], ["Ca", 0.042, 0.7953, 0.6053], ["N", 0.5941, 0.0129, 0.8043], ["N", 0.1703, 0.0121, 0.6399], ["Ca", 0.3853, 0.1042, 0.6091], ["O", 0.1509, 0.4494, 0.8622], ["Ca", 0.5141, 0.3543, 0.7179], ["O", 0.0479, 0.2393, 0.9128], ["Ca", 0.2998, 0.9292, 0.6654], ["O", 0.5696, 0.0096, 0.9639], ["O", 0.9797, 0.545, 0.5874], ["O", 0.4589, 0.6541, 0.8016], ["Y", 0.9308, 0.3375, 0.887], ["Ca", 0.1872, 0.3479, 0.718], ["O", 0.1359, 0.3766, 0.8007], ["Ca", 0.4899, 0.4663, 0.9388], ["O", 0.6341, 0.8835, 0.5866], ["Y", 0.8546, 0.3689, 0.7192], ["N", 0.7228, 0.2482, 0.9149], ["O", 0.2669, 0.8725, 0.587], ["Ca", 0.425, 0.157, 0.7694], ["O", 0.8423, 0.4039, 0.8566], ["Ca", 0.329, 0.4688, 0.8251], ["O", 0.3984, 0.4637, 0.6885], ["Y", 0.0262, 0.4673, 0.8243], ["Ca", 0.2678, 0.0333, 0.8908], ["O", 0.4177, 0.8038, 0.6911], ["Y", 0.3867, 0.4544, 0.6107], ["O", 0.2912, 0.5638, 0.7418], ["Ca", 0.9341, 0.5643, 0.6667], ["O", 0.5211, 0.1554, 0.8619], ["O", 0.6185, 0.2497, 0.5864], ["O", 0.7291, 0.1265, 0.6883], ["Ca", 0.8365, 0.7978, 0.9357], ["O", 0.7291, 0.4381, 0.6905], ["O", 0.0633, 0.1218, 0.6908], ["Ca", 0.3781, 0.8014, 0.785], ["O", 0.555, 0.5143, 0.586], ["O", 0.4203, 0.1358, 0.6889], ["N", 0.5111, 0.9944, 0.6364], ["Ca", 0.7615, 0.8051, 0.6097], ["O", 0.0756, 0.9292, 0.9184], ["Ca", 0.049, 0.4208, 0.6073], ["O", 0.9257, 0.2082, 0.5862], ["O", 0.2194, 0.3326, 0.9643], ["Ca", 0.6179, 0.8331, 0.8259], ["O", 0.2795, 0.6896, 0.9633], ["Ca", 0.4303, 0.4895, 0.7684], ["Ca", 0.0889, 0.4764, 0.7663], ["Ca", 0.1518, 0.7802, 0.9357], ["O", 0.9733, 0.573, 0.74], ["O", 0.1301, 0.6485, 0.7983], ["Y", 0.627, 0.246, 0.6622], ["O", 0.7998, 0.1236, 0.8648], ["Ca", 0.1554, 0.4688, 0.9412], ["Y", 0.6286, 0.9138, 0.6658], ["Ca", 0.93, 0.0159, 0.8726], ["O", 0.298, 0.2295, 0.5873], ["O", 0.4891, 0.7898, 0.8661], ["N", 0.3036, 0.2515, 0.744], ["O", 0.9495, 0.0097, 0.9628], ["Ca", 0.4973, 0.0264, 0.7179], ["O", 0.8294, 0.676, 0.5873], ["Ca", 0.6484, 0.3788, 0.8812], ["Y", 0.5894, 0.6672, 0.8828], ["Ca", 0.184, 0.0226, 0.7236], ["O", 0.6316, 0.2287, 0.7416], ["O", 0.6869, 0.9017, 0.9163], ["O", 0.5182, 0.358, 0.6408], ["Y", 0.2617, 0.3497, 0.8872], ["Y", 0.947, 0.2466, 0.6646], ["Ca", 0.1903, 0.6938, 0.7166], ["O", 0.6284, 0.3436, 0.9627], ["Ca", 0.6234, 0.5753, 0.6647], ["O", 0.3079, 0.0992, 0.9643], ["O", 0.46, 0.443, 0.8626], ["Ca", 0.7238, 0.1326, 0.609], ["N", 0.3856, 0.9186, 0.9133], ["O", 0.9523, 0.4148, 0.9653], ["O", 0.7605, 0.8134, 0.859], ["Ca", 0.8237, 0.6941, 0.7265], ["N", 0.5622, 0.6695, 0.9686], ["Ca", 0.2747, 0.665, 0.8846], ["O", 0.8462, 0.6978, 0.6434], ["O", 0.5025, 0.6809, 0.6376], ["Ca", 0.2911, 0.2316, 0.6656], ["Ca", 0.078, 0.1315, 0.6118], ["O", 0.7212, 0.804, 0.6931], ["O", 0.978, 0.9517, 0.5872], ["Ca", 0.1452, 0.1928, 0.7789], ["Ca", 0.8881, 0.0285, 0.7219], ["O", 0.1769, 0.3458, 0.6377], ["Y", 0.4796, 0.7804, 0.9394], ["N", 0.3799, 0.5714, 0.9124], ["N", 0.2968, 0.5794, 0.5902], ["N", 0.0539, 0.4495, 0.6889], ["Ca", 0.7332, 0.4666, 0.607], ["O", 0.3554, 0.2412, 0.915], ["O", 0.8972, 0.6717, 0.9627], ["N", 0.9735, 0.9095, 0.7468], ["O", 0.8423, 0.0055, 0.6431], ["N", 0.3039, 0.9144, 0.7494], ["Ca", 0.3801, 0.2235, 0.8404], ["Ca", 0.0715, 0.7778, 0.7688], ["Y", 0.5025, 0.1355, 0.9393], ["Y", 0.434, 0.8008, 0.6077], ["O", 0.0817, 0.7981, 0.6872], ["O", 0.0375, 0.5508, 0.9138], ["Ca", 0.8117, 0.1102, 0.9387], ["Ca", 0.7495, 0.1665, 0.7719], ["O", 0.359, 0.2881, 0.8017], ["Y", 0.1541, 0.134, 0.9407], ["O", 0.9456, 0.2538, 0.7426]]}, "definitions": "The barrier for holes is the channel's valence edge less the insulator's, and that for electrons is the insulator's conduction edge less the channel's. By our own rule, the glass's valence edge passes over one filled level for every 20 anions, which in oxides usually puts it 0.2 to 0.7 eV under the highest, and with nitrogen can put it further. Its conduction edge passes over up to as many empty levels that are spread over fewer than ten atoms.", "run_times": ["r²SCAN and HSE06 on the channel's crystal (4 atoms): 11 s on 16 vCPUs (Intel Xeon).", "melt, quench and vibrations of the glass with PET-MAD, 6 runs (108 atoms): 2,046 to 4,787 s each on 4 vCPUs (AMD EPYC).", "r²SCAN relaxation of the glass in the DFT code, 6 runs (108 atoms): 193 to 735 s each on 16 vCPUs (Intel Xeon).", "levels of the glass in the DFT code, once with HSE06 and twice with dielectric-dependent PBE0, 6 runs (108 atoms): 384 to 557 s each on 16 vCPUs (Intel Xeon).", "melt and quench of the insulator on the channel with PET-MAD, 10 runs (291 atoms): 634 to 2,072 s each on 16 vCPUs (AMD EPYC, Intel Xeon).", "r²SCAN relaxation of the stack in the DFT code, 10 runs (381 atoms): 616 to 2,050 s each on 16 vCPUs (AMD EPYC, Intel Xeon)."]}